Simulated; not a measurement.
{"formula": "(NH4)2SnCl6", "space_group": "Fm-3m", "property": "phonon spectrum", "method": {"name": "harmonic phonons by finite displacements in r²SCAN+rVV10", "program": "Our DFT code for the forces and phonopy 4.13 for the interpolation, with our own scripts for the force constants and sums", "known_error": "In our tests of r²SCAN, 11 of 136 crystals with a measured structure had an imaginary mode, and in 7 crystals whose lowest mode was at 20i to 73i cm⁻¹, VASP's lay within 9 cm⁻¹ of it."}, "notes": ["The force constants are from frozen waves at 8 distinct wavevectors, on a superlattice that is at least 28 Å across.", "The LO–TO splitting is from Born charges and ε∞ found by perturbation theory in our DFT code with r²SCAN.", "The optical frequencies at Γ are without the shift of the longitudinal modes.", "The zone's boundary is listed only where a wave doubles the cell.", "The low modes, which move whole molecules or free atoms against one another, weren't tested against measurement.", "The dispersion's lines are in the reciprocal axes of the conventional cell, and run from Γ up to the wave that doubles the primitive cell. At ζ = 0 the longitudinal modes have their shift for that direction.", "A negative frequency is an imaginary one.", "The values leave out spin–orbit coupling.", "The remaining notes are on the crystal's structure and ground state.", "In a crystal of molecules, the gap in r²SCAN+rVV10 was typically 35 to 45% narrower than by G₀W₀ in our tests."], "caution": "Some of these results are doubtful; see the notes after them.", "structure": {"cell": {"a": 9.921}, "sites": [["N", "8c", 0.25, 0.25, 0.25], ["H", "32f", 0.3097, 0.3097, 0.3097], ["Sn", "4a", 0, 0, 0], ["Cl", "24e", 0.2462, 0, 0]], "relaxed_in": "r²SCAN+rVV10", "starting_structure": "a measured one from the Crystallography Open Database"}, "values": {"has_imaginary_modes": true, "most_imaginary_frequency_cm-1": -127, "most_imaginary_at": "Γ", "highest_frequency_cm-1": 3427, "optical_frequencies_at_gamma_cm-1": [-127, -127, -127, -107, -107, -107, 45, 45, 45, 120, 120, 120, 120, 120, 120, 121, 121, 121, 167, 167, 167, 177, 177, 177, 236, 236, 309, 309, 309, 318, 1424, 1424, 1424, 1436, 1436, 1436, 1675, 1675, 1700, 1700, 3327, 3327, 3416, 3416, 3416, 3419, 3419, 3419], "highest_longitudinal_frequency_at_gamma_cm-1": 3427, "frequencies_at_zone_boundary_cm-1": {"L": [-120, -109, -87, -87, -72, -72, 39, 39, 59, 59, 77, 79, 107, 113, 113, 120, 123, 123, 140, 140, 158, 161, 161, 167, 167, 171, 189, 257, 257, 302, 302, 310, 340, 1423, 1423, 1424, 1429, 1429, 1461, 1681, 1681, 1682, 1682, 3327, 3327, 3416, 3416, 3417, 3418, 3418, 3426], "X": [-112, -102, -102, -74, -74, 12, 36, 58, 58, 78, 80, 80, 111, 111, 118, 118, 124, 124, 138, 138, 157, 157, 168, 170, 173, 173, 174, 250, 282, 308, 312, 316, 316, 1419, 1419, 1423, 1426, 1426, 1465, 1670, 1679, 1680, 1691, 3327, 3328, 3416, 3416, 3416, 3418, 3418, 3426]}, "dispersion_cm-1": {"(ζ, 0, 0)": {"ζ = 0": [-127, -127, -127, -107, -107, -107, 0, 0, 0, 45, 45, 45, 120, 120, 120, 120, 120, 120, 121, 121, 138, 167, 167, 177, 177, 177, 206, 236, 236, 309, 309, 318, 335, 1424, 1424, 1424, 1436, 1436, 1461, 1675, 1675, 1700, 1700, 3327, 3327, 3416, 3416, 3416, 3419, 3419, 3427], "ζ = 1/2": [-110, -106, -106, -98, -98, -69, 38, 38, 42, 55, 67, 67, 114, 114, 118, 118, 119, 119, 133, 133, 145, 167, 167, 171, 171, 175, 194, 242, 257, 311, 312, 312, 328, 1423, 1423, 1424, 1430, 1430, 1463, 1672, 1677, 1690, 1696, 3327, 3328, 3416, 3416, 3416, 3419, 3419, 3426], "ζ = 1": [-112, -102, -102, -74, -74, 12, 36, 58, 58, 78, 80, 80, 111, 111, 118, 118, 124, 124, 138, 138, 157, 157, 168, 170, 173, 173, 174, 250, 282, 308, 312, 316, 316, 1419, 1419, 1423, 1426, 1426, 1465, 1670, 1679, 1680, 1691, 3327, 3328, 3416, 3416, 3416, 3418, 3418, 3426]}, "(ζ, ζ, 0)": {"ζ = 0": [-127, -127, -127, -107, -107, -107, 0, 0, 0, 45, 45, 45, 120, 120, 120, 120, 120, 120, 121, 121, 138, 167, 167, 177, 177, 177, 206, 236, 236, 309, 309, 318, 335, 1424, 1424, 1424, 1436, 1436, 1461, 1675, 1675, 1700, 1700, 3327, 3327, 3416, 3416, 3416, 3419, 3419, 3427], "ζ = 1/2": [-116, -102, -99, -89, -76, -68, 38, 55, 61, 68, 70, 71, 111, 111, 119, 119, 125, 126, 127, 135, 159, 161, 165, 165, 168, 173, 191, 254, 256, 302, 310, 313, 334, 1422, 1423, 1424, 1426, 1430, 1462, 1677, 1677, 1686, 1686, 3327, 3328, 3416, 3416, 3417, 3418, 3418, 3426], "ζ = 1": [-112, -102, -102, -74, -74, 12, 36, 58, 58, 78, 80, 80, 111, 111, 118, 118, 124, 124, 138, 138, 157, 157, 168, 170, 173, 173, 174, 250, 282, 308, 312, 316, 316, 1419, 1419, 1423, 1426, 1426, 1465, 1670, 1679, 1680, 1691, 3327, 3328, 3416, 3416, 3416, 3418, 3418, 3426]}, "(ζ, ζ, ζ)": {"ζ = 0": [-127, -127, -127, -107, -107, -107, 0, 0, 0, 45, 45, 45, 120, 120, 120, 120, 120, 120, 121, 121, 138, 167, 167, 177, 177, 177, 206, 236, 236, 309, 309, 318, 335, 1424, 1424, 1424, 1436, 1436, 1461, 1675, 1675, 1700, 1700, 3327, 3327, 3416, 3416, 3416, 3419, 3419, 3427], "ζ = 1/4": [-121, -110, -110, -108, -89, -89, 27, 27, 54, 54, 55, 61, 115, 115, 115, 118, 121, 121, 131, 131, 150, 164, 164, 172, 173, 173, 199, 246, 246, 306, 306, 313, 338, 1423, 1423, 1424, 1433, 1433, 1461, 1675, 1675, 1694, 1694, 3327, 3327, 3415, 3415, 3417, 3419, 3419, 3427], "ζ = 1/2": [-120, -109, -87, -87, -72, -72, 39, 39, 59, 59, 77, 79, 107, 113, 113, 120, 123, 123, 140, 140, 158, 161, 161, 167, 167, 171, 189, 257, 257, 302, 302, 310, 340, 1423, 1423, 1424, 1429, 1429, 1461, 1681, 1681, 1682, 1682, 3327, 3327, 3416, 3416, 3417, 3418, 3418, 3426]}}, "density_of_states": {"bin_width_cm-1": 200, "percent_of_modes": [41, 12, 0, 0, 0, 0, 0, 12, 8, 0, 0, 0, 0, 0, 0, 0, 4, 12], "percent_imaginary": 11.8}, "mean_frequency_cm-1": null, "zero_point_energy_meV_per_atom": null, "vibrational_entropy_J_per_K_mol_atoms": null, "isochoric_heat_capacity_J_per_K_mol_atoms": null}, "ground_state": {"method": "r²SCAN+rVV10", "program": "our DFT code", "energy_above_hull_meV_per_atom": 0, "magnetic_order": "none"}, "notes_on_the_results": {"notes": ["There are imaginary modes at 8 of the 8 wavevectors that were calculated. The lowest calculated mode is 127i cm⁻¹ at Γ. It has 96% of its kinetic energy on H. H moves furthest. So the crystal would distort at 0 K, unless zero-point motion prevents it. Heat can make such a structure stable, which harmonic phonons can't show.", "The sums over the modes don't count as values, since they need every mode to be real. With every imaginary mode, which is 11.8% of all, taken as a real one of the same size, the sums over the zone give a mean frequency of 928 cm⁻¹, a zero-point energy of 172.5 meV per atom, and at 298 K an entropy of 24.6 and a heat capacity of 15.5 J/(K·mol of atoms). The lowest gap in the spectrum runs from 81 to 107 cm⁻¹.", "The remaining notes are on the crystal's structure and ground state.", "Learned potentials relaxed some other structures of this formula and put them higher, and DFT didn't calculate them, so one may still be lower."]}, "run_times": {"this_property": ["Our DFT code, r²SCAN+rVV10 single point (17 atoms, 4×4×4 k-mesh): 11 s on 4 vCPUs (Intel Xeon).", "Our DFT code, r²SCAN+rVV10 single point, 55 runs: from 8 s (17 atoms, 4×4×4 k-mesh) to 38 s (68 atoms, 16 k-points) on 16 vCPUs, summing to 19 min.", "Our DFT code, r²SCAN DFPT permittivity and Born charges with their ground state (17 atoms, 4×4×4 k-mesh, further k-points of its own for the field's response): 10 s on 16 vCPUs (Intel Xeon).", "phonopy, phonon spectrum and thermal properties from given force constants (17 atoms): 5 s on 4 vCPUs (AMD EPYC).", "phonopy, phonon density of states from given force constants (17 atoms): 5 s on 4 vCPUs (AMD EPYC).", "phonopy, phonon dispersion from given force constants (17 atoms): 3 s on 4 vCPUs (AMD EPYC).", "Together these used 5.2 vCPU-hours."]}}